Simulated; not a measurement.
{"formula": "RhZn15", "space_group": "P-6m2", "property": "electric field gradients and quadrupole couplings", "method": {"name": "r²SCAN", "program": "dft", "known_error": "In our tests on 74 crystals, 83 quadrupole couplings of various elements lay typically 10% from the measured ones, and within 25% four times in five, though small ones can be far off."}, "notes": ["The gradients are for atoms at rest. Vzz is the tensor's principal value of largest size. A coupling is the size of eQVzz/h, for the isotope's tabulated quadrupole moment Q (Stone, IAEA, INDC(NDS)-0833, 2021). A site's number counts its element's sites in the structure's order."], "caution": "Some of these results are doubtful; see the notes after them.", "values": {"sites": {"Rh": {"Vzz_1e21_V_per_m2": -0.57, "asymmetry": 0.0}, "Zn1": {"Vzz_1e21_V_per_m2": -1.36, "asymmetry": 0.0, "Vzz_axis": "along c", "isotope": "67Zn", "quadrupole_coupling_size_MHz": 4.0, "highest_NQR_line_MHz": 1.2}, "Zn2": {"Vzz_1e21_V_per_m2": -0.63, "asymmetry": 0.0, "Vzz_axis": "along c", "isotope": "67Zn", "quadrupole_coupling_size_MHz": 1.84, "highest_NQR_line_MHz": 0.553}, "Zn3": {"Vzz_1e21_V_per_m2": -4.49, "asymmetry": 0.01, "Vzz_axis": "at right angles to c (towards a neighbouring Rh)", "isotope": "67Zn", "quadrupole_coupling_size_MHz": 13.2, "highest_NQR_line_MHz": 3.97}, "Zn4": {"Vzz_1e21_V_per_m2": -1.34, "asymmetry": 0.04, "Vzz_axis": "along c", "isotope": "67Zn", "quadrupole_coupling_size_MHz": 3.94, "highest_NQR_line_MHz": 1.18}, "Zn5": {"Vzz_1e21_V_per_m2": -2.86, "asymmetry": 0.23, "Vzz_axis": "towards a neighbouring Rh", "isotope": "67Zn", "quadrupole_coupling_size_MHz": 8.43, "highest_NQR_line_MHz": 2.5}}}, "structure": {"cell": {"a": 5.468, "c": 8.575}, "sites": [["Rh", "1a", 0, 0, 0], ["Zn", "1b", 0, 0, 0.5], ["Zn", "2h", "1/3", "2/3", 0.2558], ["Zn", "3j", 0.4977, 0.5023, 0], ["Zn", "3k", 0.5016, 0.4984, 0.5], ["Zn", "6n", 0.8345, 0.1655, 0.2475]], "relaxed_in": "r²SCAN", "starting_structure": "a calculated one from the Alexandria database"}, "ground_state": {"method": "r²SCAN", "program": "dft", "energy_above_hull_meV_per_atom": 18, "magnetic_order": "none"}, "notes_on_the_results": {"notes": ["At Zn1, a coarser mesh of k-points changes the gradient by 18%.", "At Zn2, a coarser mesh of k-points changes the gradient by 6%.", "At Zn4, a coarser mesh of k-points changes the gradient by 17%.", "At Rh, a coarser mesh of k-points may change the gradient by up to a quarter, or by 0.04 × 10²¹ V/m² where it is small."]}, "run_times": {"this_property": ["r²SCAN single point with electric field gradients (16 atoms, 1,152 k-points): 22 s on 16 vCPUs (AMD EPYC).", "r²SCAN single point with electric field gradients (16 atoms, 486 k-points): 39 s on 4 vCPUs (AMD EPYC).", "Together these used 8.5 vCPU-minutes."]}}